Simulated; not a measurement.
{"formula": "WMn8Ru3", "space_group": "P3m1", "property": "electric field gradients and quadrupole couplings", "method": {"name": "r²SCAN", "program": "dft", "known_error": "In our tests on 74 crystals, none a known magnet or with a U, 83 quadrupole couplings lay typically 10% from the measured ones, but small ones can be far off, and in four salts with nearly degenerate d orbitals Fe's Mössbauer splittings were mostly 1.6 to 3 times too large."}, "notes": ["The gradients are for atoms at rest. Vzz is the tensor's principal value of largest size. A coupling is the size of eQVzz/h, for the isotope's tabulated quadrupole moment Q (Stone, IAEA, INDC(NDS)-0833, 2021). A site's number counts its element's sites in the structure's order.", "Spin–orbit coupling is left out, which can move the gradients at and beside W. In our tests it moved some heavy elements' by next to nothing, and Bi's in Bi₂Se₃ by over half.", "We haven't compared a gradient at W with measurement, so the known error doesn't cover it.", "The remaining notes are on the crystal's structure and ground state.", "A non-collinear magnetic order, of which none was calculated, may be lower.", "r²SCAN can give a metal moments that are too large, or that the real one lacks, and can choose the wrong order."], "caution": "Some of these results are doubtful; see the notes after them.", "structure": {"cell": {"a": 4.783, "c": 7.766}, "sites": [["W", "1a", 0, 0, 0], ["Mn", "1b", "1/3", "2/3", 0.0696], ["Mn", "1b", "1/3", "2/3", 0.5704], ["Mn", "3d", 0.1598, 0.8402, 0.321], ["Mn", "3d", 0.5075, 0.4925, 0.8174], ["Ru", "1a", 0, 0, 0.6454], ["Ru", "1c", "2/3", "1/3", 0.1357], ["Ru", "1c", "2/3", "1/3", 0.4989]], "relaxed_in": "r²SCAN", "starting_structure": "a calculated one from the Alexandria database"}, "values": {"sites": {"W": {"Vzz_1e21_V_per_m2": -8.78, "asymmetry": 0.28}, "Mn1": {"Vzz_1e21_V_per_m2": -2.56, "asymmetry": 0.04, "Vzz_axis": "at 33° to its shortest bond (to Mn)", "isotope": "55Mn", "quadrupole_coupling_size_MHz": 20.4, "highest_NQR_line_MHz": 6.13}, "Mn2": {"Vzz_1e21_V_per_m2": -3.2, "asymmetry": 0.04, "Vzz_axis": "along c", "isotope": "55Mn", "quadrupole_coupling_size_MHz": 25.5, "highest_NQR_line_MHz": 7.65}, "Mn3": {"Vzz_1e21_V_per_m2": -2.5, "asymmetry": 0.23, "isotope": "55Mn", "quadrupole_coupling_size_MHz": 19.9, "highest_NQR_line_MHz": 5.92}, "Mn4": {"Vzz_1e21_V_per_m2": -2.34, "asymmetry": 0.41, "isotope": "55Mn", "quadrupole_coupling_size_MHz": 18.6, "highest_NQR_line_MHz": 5.42}, "Ru1": {"Vzz_1e21_V_per_m2": 2.08, "asymmetry": 0.57, "isotope": "101Ru", "quadrupole_coupling_size_MHz": 23.1, "highest_NQR_line_MHz": 6.56}, "Ru2": {"Vzz_1e21_V_per_m2": 1.45, "asymmetry": 0.84, "isotope": "101Ru", "quadrupole_coupling_size_MHz": 16.1, "highest_NQR_line_MHz": 4.37}, "Ru3": {"Vzz_1e21_V_per_m2": 1.86, "asymmetry": 0.71, "isotope": "101Ru", "quadrupole_coupling_size_MHz": 20.6, "highest_NQR_line_MHz": 5.73}}}, "ground_state": {"method": "r²SCAN", "program": "dft", "energy_above_hull_meV_per_atom": 227, "magnetic_order": "antiferromagnetic"}, "notes_on_the_results": {"notes": ["By Löwdin's projections, Mn1's d orbitals hold 5.72 electrons, and dxy + dx²−y² − (dxz + dyz)/2 − dz² is −0.06, with z along the axis of Vzz; Mn2's d orbitals hold 5.71 electrons, and dxy + dx²−y² − (dxz + dyz)/2 − dz² is −0.09, with z along the axis of Vzz; Mn3's d orbitals hold 5.80 electrons, and dxy + dx²−y² − (dxz + dyz)/2 − dz² is −0.17, with z along the axis of Vzz. These counts move charge from anions to cations, so they compare only between sites with like neighbours, and to about 0.03 electron. A positive imbalance makes Vzz more positive, but uneven p orbitals, which aren't counted, often outweigh it.", "At W, Ru1, Ru2 and Ru3, a coarser mesh of k-points may change the gradient by up to a quarter, or by 0.04 × 10²¹ V/m² where it is small.", "The gradients are those of the magnetic state, whose order, uneven filling of the orbitals or slight distortion can give a site a gradient or an asymmetry that the structure's symmetry forbids. Where it makes a site's atoms differ, the largest is given. Vzz runs from −2.50 to +0.99 at Mn3 and from ±0.84 to 2.34 at Mn4. An NQR line leaves out the hyperfine field of that order, which would split it.", "Where the asymmetry is near 1, Vzz's sign and axis say little.", "The remaining notes are on the crystal's structure and ground state.", "In its magnetic order, a distortion strains the crystal by up to 0.8% and shifts atoms by up to 0.08 Å, which is averaged out in the structure that is given."]}, "run_times": {"this_property": ["r²SCAN single point with electric field gradients, 2 runs (24 atoms, spin-polarised): 6.5 min (288 k-points) and 29 min (576 k-points) on 16 vCPUs (AMD EPYC).", "r²SCAN single point (24 atoms, 288 k-points, spin-polarised): 7.0 min on 16 vCPUs (AMD EPYC).", "Together these used 11 vCPU-hours."]}}